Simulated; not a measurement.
{"formula": "Cs3LiTi7O16", "space_group": "P1", "property": "point defect", "of": {"defect": "Ba on Cs's site", "site": ["Cs", "1a", 0.6946, 0.318, 1.0157]}, "method": {"name": "DD-RSH-CAM supercell at one k-point, with the atoms held where r²SCAN left them after a search in PBEsol, and corrected for its size", "program": "Our DFT code for the hybrid's energies, with VASP 6.6.1 for the search and the defect's orbitals, our DFT code for the band gap and the permittivities, and pydefect 0.10.1 for the correction", "known_error": "Seventeen donors' levels were 0.19 eV from measured ones on average, but the six deeper than 0.1 eV were 0.4 off and the worst 1.7. Those checks against measurement, and any on this hybrid's levels in the notes, took its energies from VASP, and weren't repeated with our DFT code's, which are used here."}, "notes": ["Charges from +1 to −1 were calculated, in a supercell of 81 atoms whose images lie 10.3 Å apart. There, at one mean-value k-point, away from Γ, VASP relaxed twelve defect structures with PBEsol, and then, with r²SCAN, the best at each charge that the defect held. A relaxation stops, often at its first step in the second functional, once it is predicted to gain under 4 meV more in the first or 8 meV in the second, and that gain is counted. One that runs out of steps may have up to 50 meV left. The size correction (after Kumagai and Oba) uses a static permittivity of 9 to 55 by axis. Of three sites it is on the one that is lowest at a charge of +1, by 0.00 and 0.19 eV in PBEsol. Its other charges were started only there, and on another site its levels may differ.", "Only the nearest neighbours are listed, so longer bonds may be left out.", "The remaining notes are on the crystal's structure and ground state.", "In a wide-gap oxide of Ti, V, Nb, Ta, Mo or W, the gap in r²SCAN is typically 0 to 15% below the measured edge of absorption, by our tests."], "caution": "Some of these results are doubtful; see the notes after them.", "values": {"host_band_gap_eV": 6.27, "stable_charges": [1, 0], "further_charges_may_be_stable": true, "transition_levels": [{"charges": "+1/0", "above_valence_band_eV": 4.79, "below_conduction_band_eV": 1.48}]}, "structure": {"cell": {"a": 7.06, "b": 7.089, "c": 8.819, "alpha": 103.73, "beta": 89.93, "gamma": 114.7}, "sites": [["Cs", "1a", 0, 0, 0], ["Cs", "1a", 0.311, 0.6888, 1.0077], ["Cs", "1a", 0.6946, 0.318, 1.0157], ["Li", "1a", 0.0445, 0.6405, 0.3747], ["Ti", "1a", -0.0431, 0.3567, 0.6179], ["Ti", "1a", 0.2035, 0.0981, 0.6194], ["Ti", "1a", 0.285, 0.3971, 0.3735], ["Ti", "1a", 0.449, 0.8498, 0.6183], ["Ti", "1a", 0.5464, 0.145, 0.3906], ["Ti", "1a", 0.7107, 0.6037, 0.6191], ["Ti", "1a", 0.803, 0.8811, 0.3741], ["O", "1a", 0.0545, 0.1639, 0.4429], ["O", "1a", 0.1521, 0.4391, 0.2325], ["O", "1a", 0.0967, 0.272, 0.752], ["O", "1a", 0.2063, 0.5736, 0.5653], ["O", "1a", 0.3134, 0.9241, 0.4522], ["O", "1a", 0.3347, 1.0096, 0.7559], ["O", "1a", 0.3989, 0.2137, 0.2563], ["O", "1a", 0.4502, 0.3349, 0.5756], ["O", "1a", 0.5532, 0.6628, 0.4389], ["O", "1a", 0.6023, 0.7772, 0.7509], ["O", "1a", 0.6567, 0.9834, 0.2566], ["O", "1a", 0.6967, 0.0887, 0.5751], ["O", "1a", 0.7976, 0.4111, 0.4523], ["O", "1a", 0.8911, 0.7357, 0.233], ["O", "1a", 0.8667, 0.5418, 0.7556], ["O", "1a", 0.9388, 0.8413, 0.565]], "relaxed_in": "r²SCAN", "starting_structure": "a guess, made by putting other elements into another crystal's structure, and relaxing or resizing it with learned potentials"}, "ground_state": {"method": "r²SCAN", "program": "our DFT code", "energy_above_hull_meV_per_atom": 0, "magnetic_order": "none"}, "notes_on_the_results": {"notes": ["VASP then ran DD-RSH-CAM on two of the defect's structures and on the perfect cell, with the atoms held. Those are the states that were stable in r²SCAN or might become so, and the hybrid hasn't tested any other charge. The valence-band top is the perfect cell's highest level, moved by r²SCAN's step from its k-point to the true top, and the gap of 6.3 eV is DD-RSH-CAM's by our DFT code. DD-RSH-CAM's share of exact exchange falls from 100% at short range to 24% at long range, which is the inverse of the crystal's electronic permittivity, and is half way between at 0.4 Å. Where a band edge is made of d levels whose shell isn't full, DD-RSH-CAM's gap can be far too wide: by 1 to 3 eV in the monoxides from MnO to NiO (Liu et al., 2020, J. Phys.: Condens. Matter 32, 015502). In our tests it is 0.7 eV too wide in TiO₂, whose shell is empty, and in LiCoO₂, whose cobalt has no moment, it is 6.5 eV where HSE06 gives 4.2. Our DFT code then ran each of VASP's DD-RSH-CAM supercells again, with its own PAW files, starting from VASP's spins, and sought no other spin. The hybrid's energies and forces, the potentials for its size corrections and the perfect cell's levels are all our DFT code's. VASP's runs give only the shapes and heights of the defect's orbitals, which decide whether a state counts, and the atoms' shares of the spin.", "As the Fermi level rises through the gap, the defect's charge goes from +1 to 0. (+1/0) lies 4.79 eV above the valence-band top and 1.48 eV below the conduction-band bottom. No negative state was found to be stable in the gap (but no starting structure put a second electron into the first one's distortion).", "Counting from the valence-band top, the study from r²SCAN's energies, in HSE06's gap of 4.6 eV, has (+1/0) at 3.85 eV. That puts (+1/0) 0.71 eV below HSE06's conduction-band bottom. That study's energy at a charge of 0 isn't plain r²SCAN's, whose self-interaction tends to spread a carrier. The trapped electron's energy is taken from its orbital, as calculated in the same structure without that carrier. That study's figures are by VASP.", "At a charge of +1, it has 5 O at 2.54 to 3.09 Å, where Cs had 6 O at 2.87 to 3.47 Å (of which 2 O are now 3.48 to 3.59 Å away), and lies 0.7 Å off the site. At a charge of 0, with one unpaired electron and 94% of the atoms' spin on one Ti, it has 4 O at 2.53 to 2.94 Å, where Cs had 6 O at 2.87 to 3.47 Å (of which 2 O are now 3.31 to 3.57 Å away), and lies 0.7 Å off the site.", "At a charge of 0, DD-RSH-CAM leaves a force of 1.3 eV/Å, net of any in the perfect cell, on an atom, so that state might gain up to some tenths of an eV by relaxing. With self-interaction taken out, the study in r²SCAN traps an electron 0.71 eV from the conduction-band bottom, at a charge of 0. Methods can differ by half an eV or more on such a carrier, even on one structure.", "At a charge of −1 the extra electrons spread widely from each of the search's usual starting structures that settled in PBEsol, whose conduction band lies too low. So four distorted starting structures were relaxed again at a k-point where that band lies 0.06 eV higher. None gave a settled structure with those electrons localised in the gap. A DX centre isn't ruled out.", "The remaining notes are on the crystal's structure and ground state.", "The crystal's relaxation moved far from the starting structure."]}, "run_times": {"this_property": ["Our DFT code, r²SCAN DFPT permittivity and Born charges with their ground state (27 atoms, 24 k-points, further k-points of its own for the field's response): 19 s on 16 vCPUs (AMD EPYC).", "Our DFT code, RPA@r²SCAN dielectric matrix at one q-point with its ground state (27 atoms, 2 k-points, 1,615 empty bands, 150 eV screening cutoff): 80 s on 16 vCPUs (Intel Xeon).", "Our DFT code, DD-RSH-CAM single point (27 atoms, 18 k-points): 1.9 min on 16 vCPUs (AMD EPYC).", "Our DFT code, DD-RSH-CAM's screened stand-in single point with band energies (27 atoms, 18 k-points, bands at 4 k-points): 3.5 min on 16 vCPUs (AMD EPYC).", "Our DFT code, r²SCAN single point (27 atoms, 24 k-points): 28 s on 4 vCPUs (Intel Xeon).", "Our DFT code, HSE06 single point with band energies (27 atoms, 18 k-points, bands at 4 k-points): 3.1 min on 16 vCPUs (Intel Xeon).", "Our DFT code, r²SCAN single point with band energies (27 atoms, 48 k-points, bands at 4 k-points): 10 s on 16 vCPUs (AMD EPYC).", "Our DFT code, r²SCAN DFPT Γ-point phonons, permittivity and Born charges with their ground state (27 atoms, 24 k-points, further k-points of its own for the field's response): 76 s on 16 vCPUs (AMD EPYC).", "pydefect, finite-size charge corrections, 21 runs: 2 to 7 s each on 4 vCPUs (AMD EPYC), summing to 79 s.", "Our DFT code, DD-RSH-CAM single point of a supercell, 3 runs (81 atoms, 1 k-point): from 3.2 min to 32 min (spin-polarised) on 4 vCPUs (Intel Xeon), summing to 45 min.", "Its runs, timed or not, include those on the perfect crystal, and the semilocal search for the defect's structures."]}}